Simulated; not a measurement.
{"formula": "Hf2NiGa3", "space_group": "Cm", "property": "optical response and colour of a metal", "method": {"name": "r²SCAN", "program": "dft", "known_error": "In our tests on 21 metals, its reflectance near 633 nm missed the measured one by 4 percentage points in the median, but by 19 to 28 in copper, TiN and AuAl₂, and in an earlier test by 38 in VN."}, "notes": ["The spectrum is that of independent particles, without local fields or spin–orbit coupling. The free electrons' damping isn't calculated, but taken as 0.1 eV. The transitions between bands are smeared by 0.1 eV, and their lifetimes, which would smooth peaks and dips, are left out.", "A reflectance is a flat surface's at normal incidence, and the colour is that of its mirror reflection in daylight. They and ε are means over polarisations. The film is free-standing and has that mean ε, and the sunlight is AM1.5G. The sphere is far smaller than the wavelength, and a value for a range is a mean over photon energy.", "The lowest plasmon is taken as the first energy at which ε₁ rises through zero with an ε₂ under 2, or under 5 if that zero is sharp. The strongest peak of energy loss can lie far higher. Over 8 eV ε₁ often grazes zero, so the plasmon can be many eV wide, and another zero could have counted. Its energy hasn't been tested against measurement."], "structure": {"cell": {"a": 9.684, "b": 4.111, "c": 6.438, "beta": 130.99}, "sites": [["Hf", "2a", 0, 0, 0], ["Hf", "2a", 0.0833, 0, 0.5807], ["Ni", "2a", 0.3704, 0, 0.559], ["Ga", "2a", 0.3769, 0, 0.1773], ["Ga", "2a", 0.6841, 0, 0.9545], ["Ga", "2a", 0.7158, 0, 0.4196]], "relaxed_in": "r²SCAN", "starting_structure": "a calculated one from the Materials Project"}, "values": {"unscreened_plasma_energy_of_free_electrons_eV": 3.48, "least_unscreened_plasma_energy_over_polarisations_eV": 3.04, "polarisation_of_plasmon_and_onset": "in the direction in which the crystal conducts best", "lowest_plasmon_eV": 16.25, "interband_onset_eV": null, "reflectance_percent": {"450 nm": 47, "550 nm": 46, "633 nm": 48, "650 nm": 49}, "permittivity_at_633_nm": {"ε1": 4.7, "ε2": 17}, "interband_ε2": {"0.5 eV": 63, "0.75 eV": 41, "1 eV": 35, "1.25 eV": 24, "1.5 eV": 21, "2 eV": 17, "3 eV": 16, "5 eV": 13}, "colour_CIELAB": {"L*": 74, "a*": 1, "b*": 0, "C*": 1}, "sunlight_absorbed_by_an_opaque_piece_percent": 47, "daylight_through_a_10_nm_film_percent": 26, "width_of_hyperbolic_range_eV": 0.0, "absorption_of_a_small_sphere_in_water_um2_per_um3": {"400 to 700 nm": 13, "700 to 1350 nm": 5.7}, "mean_interband_ε2_from_800_to_2500_nm": 34}, "ground_state": {"method": "r²SCAN", "program": "dft", "energy_above_hull_meV_per_atom": 27, "magnetic_order": "none"}, "notes_on_the_results": {"notes": ["The free electrons' plasma energy is 3.48 eV (4.1 at 52° from a, 3.2 along b and 3.0 at 11° from c). The plasmon is given for light polarised in the direction in which the crystal conducts best. That polarisation's ε₁ first rises through zero at 1.12 eV, but with an ε₂ of 22 that is too damped to count as a plasmon. The lowest zero that is sharp, or has little loss, is the plasmon at 16.25 eV.", "Up to 8 eV, the mean ε₂ of the transitions between bands has a local peak of 65 at 0.5 eV. For light polarised in the direction in which the crystal conducts best, the ε₂ of the transitions between bands is already over 1 at 0.3 eV, the lowest energy that is looked at, so no onset is given. A clear window, in which it stays under 1 just above the plasmon, is looked for only where the plasmon lies under 5 eV.", "At 633 nm, depending on the polarisation, the reflectance runs from 44 to 51%, a contrast of 8 points by the unrounded values.", "The absorption of a small sphere of it in water has no strong, clear peak between 0.5 and 5 eV, but rises to 42 μm² per μm³ by 5 eV. The sphere's plasmon needs ε₁ near −3.5 and a small ε₂.", "From 1.06 eV to 1.95 eV, ε₁ is negative for one polarisation and positive for another, and that is the widest of several such stretches. But to count as hyperbolic it has to be larger in size than ε₂ in both, and no such range is 0.05 eV wide. Within that stretch it comes nearest at 1.28 eV, where ε is −6.7 + 28i at 12° from c and 6.2 + 20i at 29° from a."]}, "run_times": {"this_property": ["r²SCAN single point with independent-particle optics (6 atoms, 648 k-points, 324-point k-mesh for the optics, 100 bands, k·p interpolation between the k-points): 2.4 min on 4 vCPUs (AMD EPYC)."]}}